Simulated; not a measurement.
{"formula": "Ga2Se3", "space_group": "Cc", "property": "the gap and the moments in a hybrid functional", "method": {"name": "a hybrid functional, starting from the crystal as relaxed in r²SCAN", "program": "dft", "settings": {"hybrid": "r2SCANh"}, "run_in": "r²SCANh", "as_run": ["The DFT code calculated the crystal as relaxed in r²SCAN, with no atom moved, in r²SCANh, which has 10% exact exchange at every range, with the rest of exchange and correlation from r²SCAN."], "in_general": "Bands and any moments are made self-consistent in the hybrid from the ground state's magnetic order, with atoms held and without spin–orbit coupling. The less a crystal screens, the more exact exchange it needs. In our tests against 125 nonmagnetic solids' measured gaps, HSE06 was mostly nearer where PBE0 gave under 5 eV, which averaged 0.5 too wide. PBE0 was nearer above. Beyond 6.5 eV both fell short. The DFT code gives the levels and the moments, and our own scripts find the band edges among them."}, "notes": ["The DFT code calculated the crystal as relaxed in r²SCAN, with no atom moved, in r²SCANh, which has 10% exact exchange at every range, with the rest of exchange and correlation from r²SCAN."], "structure": {"cell": {"a": 6.727, "b": 11.829, "c": 6.696, "beta": 108.6}, "sites": [["Ga", "4a", 0, 0.085, 0], ["Ga", "4a", 0.032, 0.2514, 0.5036], ["Se", "4a", 0.1342, 0.4146, 0.3631], ["Se", "4a", 0.145, 0.2565, 0.8898], ["Se", "4a", 0.1617, 0.0782, 0.3849]], "relaxed_in": "r²SCAN", "starting_structure": "a measured one from the Crystallography Open Database"}, "values": {"band_gap_by_r²SCANh_in_eV": 2.17}, "notes_on_the_results": {"notes": ["Band gap (r²SCANh): 2.17 eV, direct, at Γ. r²SCAN's own gap is 1.62 eV, and direct."]}, "run_times": {"this_calculation": ["r²SCANh single point with band energies (10 atoms, 36 k-points, bands at 3 k-points): 59 s on 16 vCPUs (Intel Xeon)."]}}